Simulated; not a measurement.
{"formula": "Sr2SnMoO6", "space_group": "P2_1/c", "property": "dielectric response", "method": {"name": "r²SCAN+U (U = 2.7 eV on Mo) finite displacements for the vibrations and the Born charges, by forces and Berry phases, and HSE06 perturbation theory for the electronic permittivity, at 0 K, in its magnetic order", "program": "dft", "known_error": "In our tests of this method on magnetic insulators in which HSE06 gave a value, most of them with a U, the electronic permittivity was typically 5% from the measured one (12 crystals, whose mean errors reached 10%), and the static one typically 7% (15, many measured at room temperature, whose mean errors reached 21%), but no tested crystal had a moment on a 4d or 5d metal."}, "notes": ["Perturbation theory here doesn't take r²SCAN with spin, so the electronic permittivity is HSE06's, on the same structure.", "The indices and the reflectance, at normal incidence, hold well below the gap and above the vibrations, and the polarisability is by Clausius and Mossotti's relation. A single permittivity is a mean over directions, and the single index and the reflectance follow from the mean electronic permittivity. The principal indices are listed lowest first, and the birefringence is their spread.", "Tensors have x along a and y in the plane of a and b, and a Born tensor is that of the atom at its site's listed position, with a row for each direction of the field. An element's sites are numbered in the structure's order.", "The listed frequencies are harmonic, at Γ and transverse, with each degenerate set given once. Stability away from Γ wasn't calculated.", "The values leave out spin–orbit coupling.", "The remaining notes are on the crystal's structure and ground state.", "r²SCAN can choose the wrong magnetic order, or give one to a crystal that really has none."], "caution": "Some of these results are doubtful; see the notes after them.", "values": {"static_permittivity": 18.6, "electronic_permittivity": 4.35, "ionic_permittivity": 14.3, "refractive_index": 2.09, "principal_refractive_indices": [2.051, 2.093, 2.111], "birefringence": 0.06, "reflectance_below_the_gap": 0.124, "electronic_polarisability_Å3_per_formula_unit": 16.5, "static_permittivity_tensor": [[19.1, 0, -1.1], [0, 22.0, 0], [-1.1, 0, 14.8]], "electronic_permittivity_tensor": [[4.45, 0, -0.04], [0, 4.38, 0], [-0.04, 0, 4.21]], "born_charges_e": [{"site": "Sr", "mean": 2.52, "tensor": [[2.6, -0.1, -0.05], [-0.11, 2.51, 0.02], [0, 0.02, 2.45]]}, {"site": "Sn", "mean": 4.93, "tensor": [[5.08, -0.24, 0.42], [0.21, 5.04, 0.04], [-0.38, 0.08, 4.67]]}, {"site": "Mo", "mean": 5.07, "tensor": [[5.51, -0.21, -0.76], [0.13, 5.55, -0.01], [-0.02, -0.06, 4.16]]}, {"site": "O1", "mean": -2.38, "tensor": [[-1.86, -0.03, -0.21], [-0.08, -1.71, 0.03], [-0.17, 0.03, -3.57]]}, {"site": "O2", "mean": -2.57, "tensor": [[-3.15, 1.1, 0.22], [1.15, -2.92, -0.14], [0.17, -0.05, -1.65]]}, {"site": "O3", "mean": -2.57, "tensor": [[-2.88, -1.11, 0.22], [-1.14, -3.18, 0.24], [0.19, 0.14, -1.65]]}], "infrared_active_frequencies_cm-1": [94, 107, 119, 130, 139, 145, 149, 159, 176, 206, 219, 230, 241, 244, 253, 260, 272, 274, 280, 286, 323, 334, 342, 345, 351, 386, 447, 574, 578, 580, 588, 598, 603], "permittivity_that_each_adds": [0.07, 0.14, 0.54, 0.3, 0.08, 1.21, 1.19, 0.79, 0.0, 0.34, 0.14, 0.01, 1.84, 0.87, 0.54, 1.37, 0.57, 0.01, 0.7, 0.07, 0.02, 0.52, 0.6, 0.48, 0.25, 0.0, 0.02, 0.0, 0.55, 0.07, 0.48, 0.0, 0.51], "other_optical_frequencies_cm-1": [83, 115, 118, 123, 124, 138, 150, 160, 172, 202, 250, 277, 288, 323, 349, 383, 413, 443, 550, 554, 575, 696, 775, 780], "highest_polar_longitudinal_frequency_cm-1": 754}, "structure": {"cell": {"a": 5.68, "b": 5.662, "c": 9.911, "beta": 124.86}, "sites": [["Sr", "4e", 0.2544, 0.0223, 0.7501], ["Sn", "2a", 0, 0, 0], ["Mo", "2d", 0.5, 0, 0.5], ["O", "4e", 0.1793, 0.0136, 0.2466], ["O", "4e", 0.2651, 0.7207, 0.037], ["O", "4e", 0.3166, 0.2264, 0.0352]], "relaxed_in": "r²SCAN", "starting_structure": "a calculated one from the Alexandria database"}, "ground_state": {"method": "r²SCAN", "program": "dft", "energy_above_hull_meV_per_atom": 83, "magnetic_order": "ferromagnetic", "kind_of_order_is_decided_in_this_method": false}, "notes_on_the_results": {"notes": ["In r²SCAN the gap is under 0.3 eV, so the crystal was relaxed again in r²SCAN+U, with a U of 2.7 eV on Mo. These results are for that crystal, and the structure that is given is the one from which it began. The new cell is 0.2% larger, and its gap on the k-mesh is 1.09 eV.", "Of the 14.3 that the ions add to the mean permittivity, 1.84 comes from the vibration at 241 cm⁻¹ (kinetic energy 69% O and 24% Sn), 1.37 from that at 260 cm⁻¹ (56% O, 24% Sn and 13% Mo) and 1.21 from that at 145 cm⁻¹ (61% Sr, 14% Mo, 14% O and 12% Sn). The lowest vibration that adds 0.1 or more is at 107 cm⁻¹ (82% Sr and 12% Sn), and adds 0.14. The polar vibrations' mean frequency, weighted by what each adds and taken over inverse squares, is 205 cm⁻¹.", "The lowest optical vibration's kinetic energy is 63% Sr and 37% O, and the highest one's 100% O.", "Where the gap without exact exchange is narrow or closed, as it is here, HSE06's electronic permittivity can be far off.", "The structure's symmetry forbids piezoelectricity.", "For comparison, the crystal was relaxed again and calculated wholly in PBEsol, with a U of 4.38 eV on Mo. Against the new cell's, its volume there is 0.9% smaller. Its gap on the k-mesh is then 1.07 eV. That gives a mean electronic permittivity of 4.96 and a static one of 19.3, with the lowest vibration at 88 cm⁻¹. That relaxation, and any run in PBEsol with phonons or Berry phases, count in this record's times, but not in its values.", "The remaining notes are on the crystal's structure and ground state.", "The magnetic order is undecided, since the lowest states are too close to rank with confidence.", "The gap depends on the order: in r²SCAN and on the same k-points, another state, with opposed spins and no net moment, has a gap of 0.39 eV.", "Without a U, the gap in r²SCAN of a compound with moments on an open d shell can be several times too narrow."]}, "run_times": {"this_property": ["r²SCAN+U single point, 4 runs (20 atoms, spin-polarised): from 6 s (24 k-points, light settings) to 14 s (36 k-points) on 4 vCPUs (AMD EPYC), summing to 42 s.", "r²SCAN+U single point (20 atoms, 150 k-points, spin-polarised): 34 s on 16 vCPUs (Intel Xeon).", "r²SCAN+U search for the lowest filling of the orbitals, 2 runs (20 atoms, 12 k-points, spin-polarised, light settings): 9 to 83 s each on 4 vCPUs (AMD EPYC).", "r²SCAN+U relaxation (20 atoms, 36 k-points, spin-polarised, 7 steps): 24 s on 16 vCPUs (Intel Xeon).", "r²SCAN+U single point with band energies, 2 runs (20 atoms, 150 k-points, spin-polarised): 19 s (bands at 5 k-points) and 56 s (bands at 96 k-points) on 16 vCPUs (Intel Xeon).", "r²SCAN+U finite-difference Γ-point phonons with their ground state (20 atoms, 96 k-points, spin-polarised): 21 min on 16 vCPUs (Intel Xeon).", "r²SCAN+U single point with Berry-phase polarisation, 31 runs (20 atoms, 245 k-points, spin-polarised): 37 s to 3.1 min each on 16 vCPUs, summing to 59 min.", "HSE06 single point (20 atoms, 36 k-points, spin-polarised): 8.7 min on 16 vCPUs (Intel Xeon).", "HSE06 DFPT permittivity and Born charges with their ground state (20 atoms, 36 k-points, further k-points of its own for the field's response, spin-polarised): 11 min on 32 vCPUs (Intel Xeon).", "PBEsol+U single point, 4 runs (20 atoms, spin-polarised): from 6 s (24 k-points, light settings) to 11 s (36 k-points) on 4 vCPUs (AMD EPYC), summing to 33 s.", "PBEsol+U single point (20 atoms, 150 k-points, spin-polarised): 22 s on 16 vCPUs (Intel Xeon).", "PBEsol+U search for the lowest filling of the orbitals, 2 runs (20 atoms, 12 k-points, spin-polarised, light settings): 5 to 67 s each on 4 vCPUs (AMD EPYC).", "PBEsol+U relaxation (20 atoms, 36 k-points, spin-polarised, 7 steps): 22 s on 16 vCPUs (Intel Xeon).", "PBEsol+U single point with band energies, 2 runs (20 atoms, 150 k-points, spin-polarised): 24 s (bands at 5 k-points) and 31 s (bands at 96 k-points) on 16 vCPUs (Intel Xeon).", "PBEsol+U DFPT Γ-point phonons, permittivity and Born charges with their ground state (20 atoms, 96 k-points, further k-points of its own for the field's response, spin-polarised): 9.8 min on 16 vCPUs (Intel Xeon).", "Together these used 33 vCPU-hours."]}}